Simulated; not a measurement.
{"formula": "SrLaAuSeS2", "space_group": "Cmcm", "property": "Bader charges", "method": {"name": "r²SCAN+rVV10, with Bader's analysis of the density", "program": "our DFT code", "known_error": "In our tests on over 100 crystals, our DFT code's and VASP's mean charges of an element differed by 0.01 e in the median, and by about 0.3 e at most, in perchlorates, where our DFT code's match a calculation with all the electrons."}, "notes": ["A Bader charge is not an oxidation state: in a salt it's usually smaller, and in an alloy it also counts how the atoms share the space.", "Our own script averages the atoms' charges, and gives any maximum of the density on a bond between two like atoms of a non-metal or metalloid to those atoms.", "The values leave out spin–orbit coupling.", "The remaining notes are on the crystal's structure and ground state.", "The gap in r²SCAN+rVV10 is typically 20 to 30% too narrow, by our tests."], "structure": {"cell": {"a": 4.129, "b": 13.545, "c": 10.956}, "sites": [["Sr", "4c", 0, 0.2349, 0.25], ["La", "4a", 0, 0, 0], ["Au", "4c", 0, 0.5293, 0.25], ["Se", "4c", 0, 0.9037, 0.25], ["S", "8f", 0, 0.3589, 0.57]], "relaxed_in": "r²SCAN+rVV10", "starting_structure": "a calculated one from the Open Quantum Materials Database"}, "values": {"mean_charges_e": {"Sr": 1.55, "La": 1.86, "Au": -0.19, "Se": -0.98, "S": -1.13}, "mean_basin_volumes_Å3": {"Sr": 19.5, "La": 20.6, "Au": 23.1, "Se": 29.9, "S": 30.0}}, "ground_state": {"method": "r²SCAN+rVV10", "program": "our DFT code", "energy_above_hull_meV_per_atom": 104, "magnetic_order": "none"}, "run_times": {"this_property": ["Our DFT code, r²SCAN+rVV10 single point with Bader charges (12 atoms, 144 k-points): 32 s on 4 vCPUs (AMD EPYC)."]}}